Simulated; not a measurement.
{"formula": "ScHfP2", "space_group": "I4_1/amd", "property": "electric field gradients and quadrupole couplings", "method": {"name": "r²SCAN", "program": "dft", "known_error": "In our tests on 74 crystals, 83 quadrupole couplings of various elements lay typically 10% from the measured ones, and within 25% four times in five, though small ones can be far off."}, "notes": ["The gradients are for atoms at rest. Vzz is the tensor's principal value of largest size. A coupling is the size of eQVzz/h, for the isotope's tabulated quadrupole moment Q (Stone, IAEA, INDC(NDS)-0833, 2021).", "Spin–orbit coupling is left out, which can move the gradients at and beside Hf. In our tests it moved some heavy elements' by next to nothing, and Bi's in Bi₂Se₃ by over half."], "caution": "Some of these results are doubtful; see the notes after them.", "values": {"sites": {"Sc": {"Vzz_1e21_V_per_m2": 0.69, "asymmetry": 0.0, "Vzz_axis": "along c (towards a neighbouring P)", "isotope": "45Sc", "quadrupole_coupling_size_MHz": 3.66, "highest_NQR_line_MHz": 0.785}, "Hf": {"Vzz_1e21_V_per_m2": -1.4, "asymmetry": 0.0, "isotope": "177Hf", "quadrupole_coupling_size_MHz": 114, "highest_NQR_line_MHz": 24.4}, "P": {"Vzz_1e21_V_per_m2": -0.24, "asymmetry": 0.55}}}, "structure": {"origin_choice": 2, "cell": {"a": 5.253, "c": 10.549}, "sites": [["Sc", "4a", 0, 0.75, 0.125], ["Hf", "4b", 0, 0.25, 0.375], ["P", "8e", 0, 0.25, 0.1256]], "relaxed_in": "r²SCAN", "starting_structure": "a calculated one from the Alexandria database"}, "ground_state": {"method": "r²SCAN", "program": "dft", "energy_above_hull_meV_per_atom": 10, "magnetic_order": "none"}, "notes_on_the_results": {"notes": ["At Hf and P, a coarser mesh of k-points may change the gradient by up to a quarter, or by 0.04 × 10²¹ V/m² where it is small."]}, "run_times": {"this_property": ["r²SCAN single point with electric field gradients (8 atoms, 3,200 k-points): 11 s on 16 vCPUs (AMD EPYC).", "r²SCAN single point with electric field gradients (8 atoms, 1,600 k-points): 24 s on 4 vCPUs (AMD EPYC).", "Together these used 4.5 vCPU-minutes."]}}